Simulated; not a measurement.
{"formula": "IrSi", "space_group": "Pnma", "property": "Bader charges", "method": {"name": "r²SCAN, with Bader's analysis of the density", "program": "our DFT code", "known_error": "In our tests on over 100 crystals, our DFT code's and VASP's mean charges of an element differed by 0.01 e in the median, and by about 0.3 e at most, in perchlorates, where our DFT code's match a calculation with all the electrons."}, "notes": ["A Bader charge is not an oxidation state: in a salt it's usually smaller, and in an alloy it also counts how the atoms share the space.", "Our own script averages the atoms' charges, and gives any maximum of the density on a bond between two like atoms of a non-metal or metalloid to those atoms.", "Electrons between the atoms, as in an electride, count as an atom's unless the density has a maximum there.", "The values leave out spin–orbit coupling."], "caution": "The crystal's structure or ground state is in some doubt; see the notes after the results.", "values": {"mean_charges_e": {"Ir": -1.3, "Si": 1.3}, "mean_basin_volumes_Å3": {"Ir": 19.3, "Si": 9.0}}, "structure": {"cell": {"a": 5.542, "b": 3.251, "c": 6.272}, "sites": [["Ir", "4c", 0.0013, 0.25, 0.2053], ["Si", "4c", 0.1813, 0.25, 0.5631]], "relaxed_in": "r²SCAN", "starting_structure": "a measured one from the Crystallography Open Database"}, "ground_state": {"method": "r²SCAN", "program": "our DFT code", "energy_above_hull_meV_per_atom": 0, "magnetic_order": "none"}, "notes_on_the_results": {"notes": ["The remaining notes are on the crystal's structure and ground state.", "Learned potentials relaxed some other structures of this formula and put them higher, and DFT didn't calculate them, so one may still be lower."]}, "run_times": {"this_property": ["Our DFT code, r²SCAN single point with Bader charges (8 atoms, 792 k-points): 29 s on 4 vCPUs (AMD EPYC)."]}}